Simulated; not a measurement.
{"formula": "NaP15", "space_group": "P-1", "property": "surface energy and band edges", "of": {"face": "(0 0 1)", "termination": "P, with 2 P at 0.32 Å, 2 P at 0.78 Å, P at 1.06 Å and P at 1.55 Å beneath it as cut"}, "method": {"name": "r²SCAN+rVV10 on a slab, with HSE06 for the band edges that are marked so", "program": "dft", "known_error": "In our tests on ten faces, ionisation energies were on average 0.4 eV off in HSE06 and 0.8 in r²SCAN, and up to 1.1 and 1.7 too low (MgO), and seven faces' affinities 0.3 and 0.4 eV off on average, and up to 0.9 and 1.2; the surface energy is untested."}, "notes": ["Layers, chains or molecules can stay where the learned potential left them, with forces under the limit, so the outer atoms' moves are unsure.", "The cut breaks no bond between nearest neighbours.", "The slab is bare and stoichiometric. A learned potential (PET-OMat) chose its cut and starting positions, from which r²SCAN+rVV10 relaxed it, with its middle held. A reconstruction may have been missed.", "The remaining notes are on the crystal's structure and ground state.", "The gap in r²SCAN+rVV10 is typically 20 to 30% too narrow, by our tests."], "values": {"surface_energy_J_per_m2": 0.18, "cleavage_energy_meV_per_A2": 22.8, "ionisation_energy_eV": 5.63, "electron_affinity_eV": 4.1, "ionisation_energy_hse06_eV": 5.85, "electron_affinity_hse06_eV": 3.81, "gap_at_face_eV": 1.53, "tensile_surface_stress_averaged_over_directions_N_per_m": 0.3, "outer_atoms_move_out_from_slab_middle_A": {"P": 0.02}}, "structure": {"cell": {"a": 6.965, "b": 9.101, "c": 11.546, "alpha": 92.58, "beta": 100.03, "gamma": 106.96}, "sites": [["Na", "2i", 0.2109, 0.2113, 0.4985], ["P", "2i", 0.0122, 0.3392, 0.9037], ["P", "2i", 0.0221, 0.4446, 0.3361], ["P", "2i", 0.0193, 0.9013, 0.1614], ["P", "2i", 0.1073, 0.9133, 0.3515], ["P", "2i", 0.1054, 0.758, 0.7959], ["P", "2i", 0.2147, 0.5945, 0.2312], ["P", "2i", 0.2582, 0.4796, 0.6703], ["P", "2i", 0.2859, 0.8635, 0.6662], ["P", "2i", 0.3074, 0.9883, 0.0942], ["P", "2i", 0.3119, 0.4533, 0.8631], ["P", "2i", 0.3382, 0.6885, 0.9326], ["P", "2i", 0.3487, 0.8082, 0.3556], ["P", "2i", 0.3765, 0.2377, 0.1354], ["P", "2i", 0.4656, 0.0804, 0.7726], ["P", "2i", 0.4937, 0.7152, 0.6716]], "relaxed_in": "r²SCAN+rVV10", "starting_structure": "a calculated one from the Materials Project", "slab": {"atoms": 64, "thickness_A": 22.6, "surface_cell": {"a": 6.96, "b": 9.1, "gamma": 107.0}}}, "ground_state": {"method": "r²SCAN+rVV10", "program": "dft", "energy_above_hull_meV_per_atom": 0, "magnetic_order": "none"}, "run_times": {"this_property": ["The learned potential PET-OMat, first guess at the structure, which DFT may not use (32 atoms): 10 s on 4 vCPUs (AMD EPYC).", "The learned potential PET-OMat, screening and relaxations of candidate slabs, 4 runs: from 2.7 min (at most 128 atoms, 1 face) to 8.4 min (at most 128 atoms, 15 faces) on 16 vCPUs (AMD EPYC), summing to 17 min.", "r²SCAN+rVV10 relaxation in a fixed cell, 8 runs (cell with vacuum): from 23 s (32 atoms, 6 k-points, 6 steps) to 64 s (96 atoms, 4 k-points, 6 steps) on 16 vCPUs, summing to 5.5 min.", "r²SCAN+rVV10 single point, 15 runs: from 8 s (32 atoms, 3×3×3 k-mesh) to 68 s (96 atoms, 6 k-points, cell with vacuum) on 16 vCPUs, summing to 6.5 min.", "r²SCAN+rVV10 single point with band energies, 6 runs: from 4 s (32 atoms, 18 k-points, bands at 1 k-point) to 2.5 min (96 atoms, 6 k-points, bands at 14 k-points, cell with vacuum) on 16 vCPUs, summing to 7.6 min.", "HSE06 single point with band energies (32 atoms, 18 k-points, bands at 4 k-points): 46 s on 32 vCPUs (AMD EPYC).", "HSE06 single point, 4 runs (cell with vacuum): from 19 s (32 atoms, 4 k-points) to 2.0 min (64 atoms, 4 k-points) on 16 vCPUs, summing to 5.1 min.", "Together these used 12 vCPU-hours.", "These runs were for 4 cuts of its faces together."]}}